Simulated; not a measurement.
{"formula": "FeTaNbO6", "space_group": "P4_2nm", "property": "magnetic ground state among collinear orders", "method": {"name": "r²SCAN+U (U = 2.5 eV on Fe)", "program": "dft", "known_error": "On oxides and halides with a U in our tests, it told rightly whether a magnet has a net moment or is an antiferromagnet in 158 of 184, missed measured ordered moments by 0.3 μB on average, and gave an order to 10 of 11 that really have none. Its competing phases and elements may have used one too. Put on one zero, their energies agreed within 0.13 meV per atom in nine of ten, but about one magnetic run in fifty ended in another state."}, "notes": ["The moments are spins alone, and a site's is that within a sphere whose radius is about 0.4 of its atom's shortest bond.", "The values with spin–orbit coupling rest on a further run, with no atom moved and the spins started along c. All the others leave it out.", "In our tests on oxides, the gap in r²SCAN with a U missed measured ones by 0.5 eV on average, and was about as often too wide as too narrow."], "caution": "Some of these results are doubtful; see the notes after them.", "structure": {"cell": {"a": 4.773, "c": 9.19}, "sites": [["Fe", "2a", 0, 0, 0], ["Ta", "2a", 0, 0, 0.3318], ["Nb", "2a", 0, 0, 0.6706], ["O", "4c", 0.1887, 0.1887, 0.5], ["O", "4c", 0.2065, 0.2065, 0.1801], ["O", "4c", 0.2071, 0.2071, 0.821]], "relaxed_in": "r²SCAN+U (U = 2.5 eV on Fe)", "starting_structure": "a calculated one from the Alexandria database"}, "values": {"magnetic_order": "antiferromagnetic", "kind_of_order_is_decided_in_this_method": true, "net_moment_μB_per_formula_unit": 0.0, "site_moments_μB": {"Fe": [3.49, -3.49]}, "with_spin_orbit": {"sizes_of_spin_moments_μB": {"Fe": 3.49}}, "without_it_on_the_same_k_points": {"sizes_of_spin_moments_μB": {"Fe": 3.49}}, "list_of_orders": [{"order": "the ground state's order (spins opposed in half of the Fe–Fe pairs at 4.77 Å and half at 5.70 Å)", "energy_meV_per_magnetic_atom": -2.7}, {"order": "parallel spins", "energy_meV_per_magnetic_atom": 0}, {"order": "spins opposed in none of the Fe–Fe pairs at 4.77 Å and half at 5.70 Å", "energy_meV_per_magnetic_atom": 1.0}, {"order": "spins opposed in all of the Fe–Fe pairs at 4.77 Å and half at 5.70 Å", "energy_meV_per_magnetic_atom": 1.2}]}, "ground_state": {"method": "r²SCAN+U", "program": "dft", "energy_above_hull_meV_per_atom": 12}, "notes_on_the_results": {"notes": ["By their coarse meshes of k-points, the list's energies can be several meV off.", "Spins are opposed in half of the Fe–Fe pairs at 4.77 Å and in half at 5.70 Å. The spins form (100) layers 2.4 Å apart, two up and two down.", "This is the lowest state found from eight collinear starts. The list's distances and energies, per Fe, are from rougher runs with fewer k-points, on the structure relaxed from parallel spins. With the full k-points, and relaxed only where that promised a gain, this state lies 2.7 meV per Fe below parallel spins. Relaxing this order promised next to no gain, so its structure is the one to which the parallel start relaxed. The list leaves out further states, from +2.0 up.", "The electrons with a U may settle in several states, and this is the lowest that a search found in this cell."]}}